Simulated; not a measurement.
{"formula": "BaMgRhIn3", "space_group": "Pmma", "property": "pair of antisites", "of": {"defect": "In and Mg on each other's sites", "charge": 0}, "method": {"name": "r²SCAN supercell, relaxed in a fixed cell", "program": "dft", "known_error": "It wasn't checked against measurement; in our tests larger cells changed it by up to 0.52 eV, and may change it by more where the two atoms aren't neighbours or leave their sites."}, "notes": ["Two nearby atoms of unlike elements, from among Ba, In, Mg and Rh, were exchanged in a supercell of 48 atoms that repeats every 11.8 Å, and all atoms were relaxed in the fixed cell.", "An element's sites are numbered in the order in which the structure lists them."], "structure": {"cell": {"a": 8.594, "b": 4.379, "c": 8.027}, "sites": [["Ba", "2e", 0.25, 0, 0.4048], ["Mg", "2a", 0, 0, 0], ["Rh", "2e", 0.25, 0, 0.8183], ["In", "2f", 0.25, 0.5, 0.0538], ["In", "4j", 0.0656, 0.5, 0.7224]], "relaxed_in": "r²SCAN", "starting_structure": "a calculated one, made by putting other elements into a structure from the Materials Project or the Crystallography Open Database and relaxing it with the learned potential PET-OMat"}, "values": {"energy_to_exchange_two_nearby_atoms_eV": 0.33}, "ground_state": {"method": "r²SCAN", "program": "dft", "energy_above_hull_meV_per_atom": 42, "magnetic_order": "none"}, "notes_on_the_results": {"notes": ["The cheapest pair that stays exchanged is In1–Mg (3.10 Å), whose exchange takes 0.33 eV.", "The mean distance to the atoms that were nearest to each site goes from 3.05 to 3.00 Å with Mg on In1's site (3 In, 3 Mg and 2 Rh, which end at 2.80 to 3.12 Å) and from 2.60 to 2.60 Å with In on Mg's site (2 Rh).", "A learned potential (PET-OMat) gave DFT its first guesses, and found no other low minimum by pushing the atoms around this pair, leaving aside any in which it goes back. Also relaxed: In2–Mg (3.17 Å), 0.05 eV higher; Ba–Rh (4.66 Å), 5.74 eV higher. Ba–Rh (3.32 Å) doesn't count, since on relaxing one of the two atoms goes back to its own site. Further pairs were relaxed only with that potential, which puts In1–Rh (2.89 Å), Mg–Rh (2.60 Å), In2–Rh (2.81 Å) and 5 more higher, though it can misrank them."]}, "run_times": {"this_property": ["The learned potential PET-OMat, relaxations of a supercell with an antisite pair, 2 runs (48 atoms): 38 s (10 defect positions) and 51 s (2 defect positions) on 16 vCPUs (Intel Xeon).", "r²SCAN relaxation in a fixed cell, 6 runs (48 atoms, 16 k-points): from 47 s (6 steps) to 1.9 min (15 steps) on 16 vCPUs (Intel Xeon), summing to 7.8 min.", "r²SCAN single point, 12 runs: from 12 s (12 atoms, 500 k-points) to 5.9 min (48 atoms, 5×5×5 k-mesh) on 16 vCPUs, summing to 29 min.", "r²SCAN single point (12 atoms, 64 k-points): 12 s on 4 vCPUs (Intel Xeon).", "Together these used 10 vCPU-hours.", "Its runs, timed or not, include those on the perfect crystal."]}}